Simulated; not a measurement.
{"material": "GaTe on SnS₂", "family": "stacked monolayers of unlike semiconductors", "design": {"first": "SnS2", "second": "GaTe"}, "what": "The band offsets of one monolayer on another. The barrier for an electron is the second sheet's conduction edge less the first's, and for a hole the first's valence edge less the second's. Where a sheet's two faces are of different elements, the one named last faces the other sheet. A polar sheet's free structure may be given either way up. No sheet's stability was tested. Structures are Cartesian, in Å.", "method": "Each free sheet is relaxed in r²SCAN+rVV10 within its structure type, after a rough relaxation in PBEsol. Its band edges against the vacuum are HSE06's, with r²SCAN's shift by spin–orbit coupling. A slightly strained common cell, relaxed in r²SCAN+rVV10, adds the dipole that joining makes. It stands for a twisted or incommensurate stack, on which the spacing and binding depend. The sheets' mixing of states and screening of each other are left out, as are excitons, and an alloy is one ordered cell. All is in VASP, without spin polarisation.", "check_against_measurements": {"summary": "No barrier for electrons was scored against a measurement in this family. Five between dichalcogenides of Mo, W or Pt were missed by 0.07 eV on average (Baranowski 2017, Li 2021, Catanzaro 2023, Zhao 2024, Zhang 2025). The one that was found for another sheet, from MoS₂ into BN, is converted from two measurements for holes that disagree (Xing 2020, Huberich 2026), and the calculation is 1.3 eV under their mean. The barrier for holes failed its check, mostly through doubtful measurements that it missed by up to 2.8 eV, as from WSe₂ into SnS₂ (Zribi 2019). It was 0.4 to 0.5 eV too small into BN from three dichalcogenides (Ulstrup 2019, Sushko 2020, Magorrian 2022), and 0.4 too large from MoSe₂ into PbI₂ (Xiao 2020). From WS₂ into GaS it is 0.97 eV, against 0.58 for stoichiometric GaS and 0.92 for a sulphur-poor film (Lu 2021). The least change below is a guess from those misses. No binding energy was checked.", "properties": {"barrier for electrons": {"bar": "unchecked", "least_change_taken_as_resolved": "0.6 eV"}}, "failed": {"barrier for holes": "an error in a change of 1.12 eV, against a bar of 0.35 and 1.07 for predicting no change, mostly through three doubtful measurements among nine"}}, "first": {"name": "SnS2", "formula": "SnS2", "structure_type": "octahedra, like CdI₂", "edges_against_the_facing_vacuum_eV": {"r2SCAN": {"valence": -7.094, "conduction": -5.125}, "HSE06": {"valence": -7.396, "conduction": -4.936}, "HSE06_with_spin_orbit_shift": {"valence": -7.391, "conduction": -4.934}}, "edges_in_this_cell's_zone": ["0.28 Å⁻¹ from Γ", "M"], "gap_eV": 2.457, "least_direct_gap_eV": 2.74, "vacuum_rise_from_far_to_facing_side_eV": 0.0, "before_relaxing": {"symbols": ["S", "Sn", "S"], "cell": [[3.4892, 0.0, 0.0], [-1.7446, 3.021736, 0.0], [0.0, 0.0, 16.753491]], "positions": [[-0.0, 2.014491, 7.0], [0.0, 0.0, 8.376745], [1.7446, 1.007245, 9.753491]]}, "relaxed": {"symbols": ["S", "Sn", "S"], "cell": [[3.656027, 0.0, 0.0], [-1.828014, 3.166213, 0.0], [0.0, 0.0, 16.933342]], "positions": [[-0.0, 2.110808, 7.0], [-0.0, 0.0, 8.466671], [1.828014, 1.055404, 9.933342]]}}, "second": {"name": "GaTe", "formula": "GaTe", "structure_type": "like GaSe, with pairs of bonded cations", "edges_against_the_facing_vacuum_eV": {"r2SCAN": {"valence": -5.518, "conduction": -3.681}, "HSE06": {"valence": -5.756, "conduction": -3.521}, "HSE06_with_spin_orbit_shift": {"valence": -5.625, "conduction": -3.519}}, "edges_in_this_cell's_zone": ["0.13 Å⁻¹ from Γ", "M"], "gap_eV": 2.105, "least_direct_gap_eV": 2.52, "vacuum_rise_from_far_to_facing_side_eV": -0.0, "before_relaxing": {"symbols": ["Te", "Ga", "Ga", "Te"], "cell": [[4.004, 0.0, 0.0], [-2.002, 3.467566, 0.0], [0.0, 0.0, 18.819911]], "positions": [[0.0, 2.31171, 7.0], [0.0, 0.0, 8.189956], [0.0, 0.0, 10.629956], [0.0, 2.31171, 11.819911]]}, "relaxed": {"symbols": ["Te", "Ga", "Ga", "Te"], "cell": [[4.06497, 0.0, 0.0], [-2.032485, 3.520367, 0.0], [0.0, 0.0, 18.949462]], "positions": [[-0.0, 2.346911, 7.0], [-0.0, 0.0, 8.26209], [-0.0, 0.0, 10.687373], [-0.0, 2.346911, 11.949462]]}}, "alignment": "type II, with electrons in SnS₂ and holes in GaTe, 0.74 eV apart", "barriers_from_first_into_second_eV": {"electron": 1.361, "hole": -1.713}, "stack": {"principal_strains": [[-0.0097, -0.0097], [0.01, 0.01]], "spacing_A": 3.678, "rigid_binding_meV_per_A2": 11.91, "rise_of_second_sheet_by_the_dipole_eV": -0.053, "before_relaxing": {"symbols": ["S", "Sn", "S", "S", "Sn", "S", "S", "Sn", "S", "S", "Sn", "S", "S", "Sn", "S", "S", "Sn", "S", "S", "Sn", "S", "S", "Sn", "S", "S", "Sn", "S", "Te", "Ga", "Ga", "Te", "Te", "Ga", "Ga", "Te", "Te", "Ga", "Ga", "Te", "Te", "Ga", "Ga", "Te", "Te", "Ga", "Ga", "Te", "Te", "Ga", "Ga", "Te", "Te", "Ga", "Ga", "Te"], "cell": [[10.862013, 0.0, 0.0], [-5.431007, 9.406781, 0.0], [0.0, 0.0, 25.374804]], "positions": [[0.0, 2.090395, 7.0], [0.0, 0.0, 8.466671], [1.810336, 1.045198, 9.933342], [-1.810336, 5.225989, 7.0], [-1.810336, 3.135594, 8.466671], [0.0, 4.180791, 9.933342], [-3.620671, 8.361582, 7.0], [-3.620672, 6.271187, 8.466671], [-1.810336, 7.316385, 9.933342], [3.620671, 2.090395, 7.0], [3.620671, 0.0, 8.466671], [5.431007, 1.045198, 9.933342], [1.810335, 5.225989, 7.0], [1.810335, 3.135594, 8.466671], [3.620671, 4.180791, 9.933342], [-0.0, 8.361582, 7.0], [-1e-06, 6.271187, 8.466671], [1.810335, 7.316385, 9.933342], [7.241342, 2.090395, 7.0], [7.241342, 0.0, 8.466671], [9.051678, 1.045198, 9.933342], [5.431006, 5.225989, 7.0], [5.431006, 3.135594, 8.466671], [7.241342, 4.180791, 9.933342], [3.620671, 8.361582, 7.0], [3.62067, 6.271187, 8.466671], [5.431006, 7.316385, 9.933342], [4.965149, 1.065884, 18.374804], [7.292722, 1.513826, 17.112714], [7.292722, 1.513826, 14.687431], [4.965149, 1.065884, 13.425342], [4.18929, 5.097361, 18.374804], [6.516864, 5.545303, 17.112714], [6.516864, 5.545303, 14.687431], [4.18929, 5.097361, 13.425342], [1.085858, 2.40971, 18.374804], [3.413432, 2.857652, 17.112714], [3.413432, 2.857652, 14.687431], [1.085858, 2.40971, 13.425342], [3.413432, 9.128839, 18.374804], [0.31, 0.17, 17.112714], [0.31, 0.17, 14.687431], [3.413432, 9.128839, 13.425342], [0.31, 6.441187, 18.374804], [2.637574, 6.889129, 17.112714], [2.637574, 6.889129, 14.687431], [0.31, 6.441187, 13.425342], [8.068581, 3.753536, 18.374804], [-0.465858, 4.201477, 17.112714], [-0.465858, 4.201477, 14.687431], [8.068581, 3.753536, 13.425342], [-3.569291, 7.785013, 18.374804], [-1.241717, 8.232955, 17.112714], [-1.241717, 8.232955, 14.687431], [-3.569291, 7.785013, 13.425342]]}, "relaxed": {"symbols": ["S", "Sn", "S", "S", "Sn", "S", "S", "Sn", "S", "S", "Sn", "S", "S", "Sn", "S", "S", "Sn", "S", "S", "Sn", "S", "S", "Sn", "S", "S", "Sn", "S", "Te", "Ga", "Ga", "Te", "Te", "Ga", "Ga", "Te", "Te", "Ga", "Ga", "Te", "Te", "Ga", "Ga", "Te", "Te", "Ga", "Ga", "Te", "Te", "Ga", "Ga", "Te", "Te", "Ga", "Ga", "Te"], "cell": [[10.862013, 0.0, 0.0], [-5.431007, 9.406781, 0.0], [0.0, 0.0, 25.57145]], "positions": [[0.004217, 2.088962, 7.002972], [0.001444, -0.000255, 8.482503], [1.814493, 1.039006, 9.965966], [-1.808947, 5.225476, 7.004361], [9.053306, 3.134303, 8.481758], [-0.000477, 4.181273, 9.967696], [-3.621602, 8.360148, 7.002394], [7.241155, 6.272009, 8.48239], [-1.8061, 7.31523, 9.966355], [3.621633, 2.088884, 7.001286], [3.620461, -0.000363, 8.48027], [5.438697, 1.046164, 9.952045], [1.810521, 5.22765, 7.004738], [1.811405, 3.134278, 8.482936], [3.618405, 4.172675, 9.960312], [0.000297, 8.359203, 7.002829], [0.001206, 6.271111, 8.485673], [1.815369, 7.318436, 9.965385], [7.244864, 2.091394, 7.0], [7.244093, 0.000365, 8.479281], [9.055098, 1.052423, 9.963927], [5.429481, 5.228076, 7.002005], [5.432253, 3.13578, 8.477663], [7.232861, 4.183743, 9.957855], [3.623398, 8.363712, 7.00242], [3.622541, 6.272369, 8.483213], [5.428756, 7.316978, 9.968646], [4.965032, 1.065918, 18.569309], [7.292153, 1.513747, 17.323313], [7.290434, 1.513227, 14.890457], [4.959253, 1.066544, 13.652417], [4.189991, 5.097706, 18.570018], [6.516995, 5.545385, 17.323081], [6.514017, 5.546393, 14.88959], [4.192337, 5.102178, 13.642672], [1.08588, 2.4094, 18.570542], [3.412072, 2.858684, 17.323217], [3.408392, 2.859028, 14.890709], [1.083269, 2.413436, 13.637142], [3.413874, 9.128442, 18.569799], [0.309272, 0.170574, 17.322846], [0.306783, 0.170036, 14.887948], [3.411062, 9.122979, 13.638432], [0.310175, 6.441264, 18.57145], [2.635859, 6.888757, 17.322814], [2.633177, 6.889491, 14.890121], [0.307421, 6.43973, 13.635811], [8.068906, 3.753295, 18.570095], [-0.465985, 4.202188, 17.322832], [-0.468048, 4.201956, 14.891251], [8.074535, 3.750472, 13.645311], [-3.569367, 7.785295, 18.569946], [-1.242183, 8.23231, 17.322996], [-1.246422, 8.231121, 14.890444], [-3.569541, 7.78652, 13.634961]]}}, "run_times": ["r²SCAN+rVV10 relaxation of a free sheet in VASP, on 9×9 k-points (3 atoms): 256 s on 16 vCPUs (AMD EPYC).", "r²SCAN and HSE06 bands of a free sheet in VASP, on 18×18 k-points (3 atoms): 174 s on 16 vCPUs (Intel Xeon).", "r²SCAN bands of a free sheet with spin–orbit coupling in VASP, on 36×36 k-points (3 atoms): 240 s on 16 vCPUs (Intel Xeon).", "r²SCAN+rVV10 relaxation of a free sheet in VASP, on 8×8 k-points (4 atoms): 214 s on 16 vCPUs (AMD EPYC).", "r²SCAN and HSE06 bands of a free sheet in VASP, on 12×12 k-points (4 atoms): 243 s on 16 vCPUs (AMD EPYC).", "r²SCAN bands of a free sheet with spin–orbit coupling in VASP, on 24×24 k-points (4 atoms): 736 s on 16 vCPUs (AMD EPYC).", "r²SCAN+rVV10 search for the stack's spacing in VASP, on 2×2 k-points (55 atoms): 3,558 s on 16 vCPUs (AMD EPYC).", "r²SCAN+rVV10 relaxation of the stack in VASP, on 2×2 k-points (55 atoms): 969 s on 16 vCPUs (AMD EPYC).", "r²SCAN+rVV10 energy and dipole of the stack in VASP, on 2×2 k-points (55 atoms): 647 s on 16 vCPUs (AMD EPYC).", "r²SCAN+rVV10 energy and dipole of the stack's lower sheet in VASP, on 2×2 k-points (27 atoms): 229 s on 16 vCPUs (AMD EPYC).", "r²SCAN+rVV10 energy and dipole of the stack's upper sheet in VASP, on 2×2 k-points (28 atoms): 476 s on 16 vCPUs (AMD EPYC)."]}